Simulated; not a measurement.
{"formula": "AcBiSnO6", "space_group": "P-31c", "property": "relaxed structure and formation energy", "method": {"name": "r²SCAN", "program": "dft", "known_error": "On oxides and halides in our tests, it missed measured formation enthalpies by 0.07 eV per atom and volumes by 1% on average."}, "notes": ["A learned potential took the relaxation's first steps, and DFT finished it. No distortion of lower symmetry was looked for, except any that an order of spins or orbitals brings, so the crystal may be unstable against one.", "The values with spin–orbit coupling rest on a further run, with no atom moved. All the others leave it out. In our tests on four compounds of Pb, formation energies lay 0.12 eV per atom below measured enthalpies on average without the coupling, and 0.03 below with it.", "The hull is built from a list of measured and predicted phases of these elements, in the same method. Most of those were relaxed by a learned potential and then loosely by DFT, which in a few left the potential's cell as it was.", "Without spin–orbit coupling, which lowers free atoms of Tl, Pb, Bi and Po, the cohesive energy is too high.", "Our list of phases has no other structure of this formula, so none was compared.", "Actinium has no stable isotope, so this crystal is radioactive.", "The gap of an oxide of Zn, Cd, In or tetravalent Sn in r²SCAN is often half the real one."], "structure": {"cell": {"a": 5.493, "c": 10.813}, "sites": [["Bi", "2c", "1/3", "2/3", 0.25], ["Ac", "2b", 0, 0, 0], ["Sn", "2d", "2/3", "1/3", 0.25], ["O", "12i", 0.0044, 0.3721, 0.6429]], "relaxed_in": "r²SCAN", "before_relaxation": {"source": "a calculated one from the Alexandria database", "space_group": "P-31c", "cell": {"a": 5.565, "c": 10.855}, "sites": [["Bi", "2c", "1/3", "2/3", 0.25], ["Ac", "2b", 0, 0, 0], ["Sn", "2d", "2/3", "1/3", 0.25], ["O", "12i", 0.0057, 0.3704, 0.6413]]}}, "values": {"formation_energy_eV_per_atom": -2.074, "energy_above_hull_meV_per_atom": 0, "cohesive_energy_eV_per_atom": 4.98, "band_gap_eV": 2.43, "gap_is_direct": false, "least_direct_gap_eV": 2.55, "density_g_per_cm3": 7.65, "volume_Å3_per_atom": 15.7, "magnetic_order": "none", "formation_energy_with_spin_orbit_eV_per_atom": -2.019, "band_gap_with_spin_orbit_eV": 2.43, "least_direct_gap_with_spin_orbit_eV": 2.46, "dimensions_of_bonding": 3, "is_polar": false, "nearest_neighbours_Å": {"Sn–O": 2.07, "Bi–O": 2.11, "Ac–O": 2.55}, "neighbours": {"Bi": "6 O at 2.11 Å [BiO₆ octahedron, angles 81 to 95°]", "Ac": "6 O at 2.55 Å [AcO₆ octahedron]", "Sn": "6 O at 2.07 Å [SnO₆ octahedron, angles 82 to 95°]", "O": "1 Sn at 2.07 Å, 1 Bi at 2.11 Å (Sn–O–Bi 99°) and 1 Ac at 2.55 Å"}, "shortest_distances_of_other_pairs_Å": {"Bi–Sn": 3.17}, "lowest_mixture_of_other_formulas": [{"formula": "AcBiO4", "space_group": "P2_1/c", "share_of_atoms": 0.667, "formation_energy_eV_per_atom": -2.167, "structure_is_by_analogy": true}, {"formula": "SnO2", "space_group": "P4_2/mnm", "share_of_atoms": 0.333, "formation_energy_eV_per_atom": -1.869, "structure_is_from": "the Materials Project"}], "energy_above_that_mixture_meV_per_atom": -7}, "notes_on_the_results": {"notes": ["Through its 6 O, Bi shares edges with 3 Sn, and corners with 6 Ac. Through its 6 O, Ac shares corners with 6 Bi and 6 Sn. Through its 6 O, Sn shares edges with 3 Bi, and corners with 6 Ac.", "The formation energy is relative to rhombohedral Bi, fcc Ac, grey Sn and O₂ molecules.", "The relaxed crystal is itself among the listed phases, one from Alexandria.", "No moments survive from a start with parallel spins.", "The band gap is indirect, from a point near k = (0.14, 0.14, 0.25) to Γ. The least direct gap lies at Γ. Here k is in the reciprocal axes of the conventional cell."]}, "run_times": {"relaxation_and_ground_state": ["The learned potential PET-MAD, first guess at the structure, which DFT may not use (18 atoms): 13 s on 4 vCPUs (AMD EPYC).", "r²SCAN single point, 3 runs (18 atoms): from 14 s (32 k-points) to 46 s (48 k-points, spin-polarised) on 4 vCPUs (Intel Xeon), summing to 1.7 min.", "r²SCAN relaxation (18 atoms, 48 k-points, 6 steps): 78 s on 4 vCPUs (Intel Xeon).", "r²SCAN single point with band energies, 2 runs (18 atoms, 48 k-points): 29 s (bands at 15 k-points) and 38 s (bands at 36 k-points) on 4 vCPUs (Intel Xeon).", "r²SCAN+SOC single point with band energies (18 atoms, 32 k-points, bands at 10 k-points): 28 s on 16 vCPUs (AMD EPYC).", "Together these used 25 vCPU-minutes."]}}